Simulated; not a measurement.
{"formula": "SrAg3F6", "space_group": "Cmmm", "property": "band gap", "method": {"name": "HSE06, without phonons or spin–orbit coupling", "program": "dft", "known_error": "We have no test on such magnets, and in our tests on 44 magnetic insulators of 3d metals HSE06 missed the measured gap by 0.7 eV on average."}, "notes": ["Whether the gap is direct is judged in the zone of the magnetic cell, which is twice as large as the crystal's primitive cell and folds its bands.", "The remaining notes are on the crystal's structure and ground state.", "r²SCAN can choose the wrong magnetic order, or give one to a crystal that really has none."], "structure": {"cell": {"a": 7.473, "b": 11.511, "c": 3.917}, "sites": [["Ag", "2a", 0, 0, 0], ["Ag", "4f", 0.25, 0.25, 0.5], ["Sr", "2b", 0.5, 0, 0], ["F", "4j", 0, 0.3724, 0.5], ["F", "8p", 0.2093, 0.1212, 0]], "relaxed_in": "r²SCAN", "starting_structure": "a calculated one from the Alexandria database"}, "values": {"band_gap_eV": 1.43, "gap_type": "direct", "least_direct_gap_eV": 1.43, "sizes_of_the_largest_moments_within_atomic_spheres_μB": {"Ag": 0.55, "F": 0.1}}, "ground_state": {"method": "r²SCAN", "program": "dft", "energy_above_hull_meV_per_atom": 57, "band_gap_eV": 0.39, "magnetic_order": "antiferromagnetic"}, "run_times": {"this_property": ["HSE06 single point with band energies (20 atoms, 3×3×3 k-mesh, bands at 6 k-points, spin-polarised): 56 s on 16 vCPUs (AMD EPYC)."]}}